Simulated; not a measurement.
{"formula": "Na2LaYTe4", "space_group": "P2/m", "property": "orbital make-up of the electronic states", "method": {"name": "r²SCAN+rVV10, with Löwdin's projections of the states", "program": "our DFT code", "known_error": "In our tests on 61 crystals, our DFT code and VASP agreed within 0.05 eV on a centre and 1 point on a share nine times in ten, but another choice of orbitals often changes a share by 10 to 60% of itself, and typically moves a centre by 0.1 eV, or by 0.3 for an early metal's d and 0.7 for a metal's p."}, "notes": ["Our DFT code projects the states on free atoms' orbitals, made orthogonal by Löwdin's method, and our own script averages over energy, so counts and shares are approximate.", "A shell's centre is the mean energy of the middle 80% of its filled states, over all its element's atoms, and its marks are the means around their 10% and 90% points. Its count includes its share of the bonds, so a formally empty shell has one too.", "Energies are from the valence-band top, and states are counted down to −12 eV, or −17 for La 5d, Y 4d, Te 5s and Te 5p. A shell may have gaps between its marks, so its centre is a mean and needn't be a level. Weight in a distant band can pull a mark far out, and the centre too.", "The shares of the highest filled and the lowest empty state are means over any states that are degenerate with them. Those within 0.3 eV can differ, since a flatter band nearby can outweigh that state.", "The rest of the states lies in shells that aren't named, such as most elements' outer s, or in no orbital, as between the atoms. Most metals' empty p shells aren't projected on, so their neighbours' counts and shares take in part of that weight.", "The d shells of La and Y are wide enough to take in part of the neighbours' states, so their weight in the filled states can be too high.", "The f shell of La is empty in the free atom, so its count is mixed in from other states, and its weight in the filled states depends much on the projection.", "These states are calculated without spin–orbit coupling, which would split Te 5p.", "The remaining notes are on the crystal's structure and ground state.", "The gap in r²SCAN+rVV10 is typically 20 to 30% too narrow, by our tests.", "With spin–orbit coupling a gap in r²SCAN+rVV10 is usually too narrow, so it needn't be nearer the real one than the gap without."], "values": {"filled_shells": {"La 5d": {"electrons_per_atom": 1.9, "centre_eV": null, "lower_mark_eV": null, "upper_mark_eV": -1.0}, "La 4f": {"electrons_per_atom": 0.2, "centre_eV": -0.9, "lower_mark_eV": -3.2, "upper_mark_eV": -0.3}, "Y 4d": {"electrons_per_atom": 1.8, "centre_eV": null, "lower_mark_eV": null, "upper_mark_eV": -1.0}, "Te 5s": {"electrons_per_atom": 1.7, "centre_eV": -9.97, "lower_mark_eV": -10.3, "upper_mark_eV": -9.5}, "Te 5p": {"electrons_per_atom": 4.8, "centre_eV": -1.56, "lower_mark_eV": -2.7, "upper_mark_eV": -0.6}}, "shares_within_0.3_eV_of_the_valence_band_top_percent": {"Te 5p": 91, "La 4f": 4, "La 5d": 2, "Y 4d": 1, "the rest": 2}, "shares_within_0.3_eV_of_the_conduction_band_bottom_percent": {"La 5d": 41, "Y 4d": 39, "Te 5p": 8, "La 4f": 2, "the rest": 9}, "shares_of_the_highest_filled_state_percent": {"Te 5p": 93, "La 4f": 6, "the rest": 1}, "shares_of_the_lowest_empty_state_percent": {"Y 4d": 44, "La 5d": 40, "Te 5p": 7, "the rest": 8}}, "structure": {"cell": {"a": 7.813, "b": 4.506, "c": 7.863, "beta": 109.3}, "sites": [["Na", "1a", 0, 0, 0], ["Na", "1e", 0.5, 0.5, 0], ["La", "1f", 0, 0.5, 0.5], ["Y", "1g", 0.5, 0, 0.5], ["Te", "2m", 0.258, 0, 0.7433], ["Te", "2n", 0.2638, 0.5, 0.2621]], "relaxed_in": "r²SCAN+rVV10", "starting_structure": "a calculated one from the Alexandria database"}, "ground_state": {"method": "r²SCAN+rVV10", "program": "our DFT code", "energy_above_hull_meV_per_atom": 7, "magnetic_order": "none"}, "notes_on_the_results": {"notes": ["Part of La 5d lies far down, among the s bands, which pull its lower mark down to −8.6 eV, and can pull its centre too, which comes out at −2.35 eV, so neither is given as a value.", "Part of Y 4d lies far down, among the s bands, which pull its lower mark down to −8.4 eV, and can pull its centre too, which comes out at −2.24 eV, so neither is given as a value."]}, "run_times": {"this_property": ["Our DFT code, r²SCAN+rVV10 single point with density of states (8 atoms, 96 k-points, 768-point k-mesh for the density of states): 52 s on 16 vCPUs (Intel Xeon)."]}}